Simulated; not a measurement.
{"case": "Zn in place of Ga at the interface of Pt(001) on GaAs(001)", "method": "The results below are calculated by density functional theory, and not measured. Each follows the name of its functional. The learned potential PET-MAD relaxed 66 starting structures. From its lowest and displacements of the best, r²SCAN in our DFT code (PAW, 500 eV, Gaussian smearing of 0.1 eV) relaxed 13 to 0.02 eV/Å on a shifted 3×3 k-mesh, and gave the listed sites' values on 5×5. The slab has a dipole correction. Its two ends are held, at the distance that PET-MAD's relaxation or else the clean cell gave, unless r²SCAN's stress across it was over 0.3 GPa and so reset that. HSE06, also in our DFT code, ran on the whole cell at r²SCAN's structures. Its value is its difference from r²SCAN on 2×2, added to r²SCAN's. Taking that on 2×2 with another shift instead moves the energies and shifts that are given by up to 0.02 eV. For 2 of HSE06's sites our DFT code warned that a state with a gap or unpaired electrons might lie lower, which wasn't pursued. Band edges are the bulk crystal's in the same functional, placed in the cell by the potential at its atoms. For the lower density, only each region's lowest site, and any undistorted rival of a distorted one, were relaxed again by r²SCAN in a wider cell, with spin where they had it and values on 3×3. The meshes leave a change of under about 0.03 eV between the densities unresolved. A site has spin only where a moment is given. Nothing has spin–orbit coupling.", "check_against_measurements": "Too few measurements were found to check this method on compounds: r²SCAN missed 5 measured shifts of the barrier, all but one by hydrogen at an unknown density, by 0.06 eV (root mean square), against 0.14 eV for guessing no change. At contacts on Si and Ge the same method failed its checks of both segregation energies and shifts. No measurement tested a segregation or partition energy at a contact on a compound, which site is lowest, the barriers themselves, or any value in HSE06 or at the lower density.", "numerical_checks": "In 24 cases at contacts, r²SCAN single points in VASP came within 0.08 eV of our DFT code's for one segregation energy each and any shift, and a finer k-mesh moved those by up to 0.04 eV. A longer search found no lower site for that energy but for a form of Se in Si that only a dense sheet can take. A slab thinner by a fifth moved four dopants' energies at one contact by up to 0.07 eV from the semiconductor's interior and 0.13 eV from the metal's.", "limits": "This is one ordered interface at 0 K, with one dopant atom in each cell. It has no steps, dislocations, vacancies, clusters or second phases, which can dominate a real sample, and nothing tests whether so much of the dopant would dissolve.", "interface": "Calculated figures here are r²SCAN's, unless another method is named. Pt (fcc, space group Fm-3m, with a = 3.94 Å before straining) is laid with its (001) face on GaAs(001), and its [1 0 0] direction along the semiconductor's [1 1 0]. The semiconductor has r²SCAN's own lattice, and the contact is strained to fit it, by +1.7% both along that direction and across it. That leaves it under a mean tension of 1.9 GPa, which a relaxed film lacks. That stress lowers a dopant's energy inside the contact by about 0.06 eV for each 5 Å³ that it adds, and does the opposite for one that shrinks the crystal. This orientation was picked because it fits a small cell, and needn't be the one in which a real film grows. The GaAs ends in a plane of 4 Ga. The next plane has 8 Pt, and the one over it 8 Pt. The bonds from the semiconductor to the contact, up to 1.2 times the sum of the covalent radii, are 16 Ga–Pt of 2.54 to 2.59 Å and 2 As–Pt of 2.69 Å. The slab has 30 Å of the semiconductor under 16 Å of the contact. The contact's far face is held on the strained crystal's sites, and is bare. The clean slab is calculated without spin, though r²SCAN would give the contact moments of up to 0.4 μB an atom, which the real metal lacks. Hydrogen closes 6 of the 8 bonds of the semiconductor's far face, and lone pairs fill the rest. The learned potential PET-MAD searched over where each crystal ends and how the two lie, with single atoms of Pt added or removed, and r²SCAN relaxed 10 of its lowest structures. The lowest of those was taken, with chemical potentials in the middle of their range. Short anneals with that potential then found no lower arrangement of the same atoms. The search may have missed a lower structure, and kept only abrupt ones, so any mixing or further reaction of the two crystals is left out. The structure wasn't compared with a measured one.", "definitions": "The segregation energy is that of the cell with Zn on the lowest site found at the interface, less that with it on the lowest found in one side's interior, both in place of Ga. It is negative where the dopant prefers the interface, which reaches from about 4.0 Å under the boundary to 3.7 Å over it. The boundary is the height at which GaAs, below, meets Pt. The energies in sites count from that lowest site at the interface. Every cell is neutral and has one dopant, so in an interior too the dopants form a sheet. Its carriers can pass to the other side, 1 to 2 nm away, so that reference isn't a bulk crystal's at a set Fermi level. The shift is the doped cell's barrier for electrons less the clean cell's, from the electrostatic potential at the deep atoms of each side, so that it includes any band bending in the first 1 to 2 nm. The barrier for holes changes by as much the other way. A barrier lies between the Fermi level and a band edge of bulk GaAs, and is negative where the Fermi level is in that band. It wasn't tried in place of As or Pt or as an interstitial, where it may lie lower.", "warnings": ["HSE06 had a coarse k-mesh here, on which other contacts' shifts were up to about 0.1 eV off.", "Some of these results are doubtful; see the notes after them."], "dopant_density_in_1e14_per_cm2": 1.56, "segregation_energy_eV": {"from the interior of GaAs": {"r2SCAN": -0.46, "HSE06": -0.62}}, "electron_barrier_shift_eV": {"r2SCAN": 0.29, "HSE06": 0.37}, "lowest_site_at_the_interface": {"relaxed_in": "r2SCAN", "place": "the third atomic layer of GaAs", "sort": "in place of Ga", "height_over_the_boundary_A": -3.5, "neighbours": "4 As at 2.45 to 2.46 Å", "replaces_atom": 100}, "barriers_eV": {"r2SCAN": {"clean": {"for electrons": 0.59, "for holes": 0.37}, "doped": {"for electrons": 0.88, "for holes": 0.08}}, "HSE06": {"clean": {"for electrons": 0.84, "for holes": 0.51}, "doped": {"for electrons": 1.21, "for holes": 0.14}}}, "at_a_lower_density_in_r2SCAN": {"dopant_density_in_1e14_per_cm2": 0.78, "segregation_energy_eV": {"from the interior of GaAs": -0.4}, "electron_barrier_shift_eV": 0.17, "neighbours_at_the_interface": "4 As at 2.46 Å"}, "sites": [{"relaxed_in": "r2SCAN", "place": "the interior of GaAs", "sort": "in place of Ga", "height_over_the_boundary_A": -15.0, "neighbours": "4 As at 2.43 Å", "replaces_atom": 61, "counts_as_the_interface": false, "energy_eV": {"r2SCAN": 0.46, "HSE06": 0.62}, "raises_the_upper_ends_levels_against_the_lowers_by_eV": {"r2SCAN": -0.41}}, {"relaxed_in": "r2SCAN", "place": "the seventh atomic layer of GaAs", "sort": "in place of Ga", "height_over_the_boundary_A": -9.3, "neighbours": "4 As at 2.43 to 2.44 Å", "replaces_atom": 65, "counts_as_the_interface": false, "energy_eV": {"r2SCAN": 0.35}, "raises_the_upper_ends_levels_against_the_lowers_by_eV": {"r2SCAN": -0.37}}, {"relaxed_in": "r2SCAN", "place": "the third atomic layer of GaAs", "sort": "in place of Ga", "height_over_the_boundary_A": -3.8, "neighbours": "4 As at 2.40 to 2.41 Å", "replaces_atom": 80, "counts_as_the_interface": true, "energy_eV": {"r2SCAN": 0.2}, "electron_barrier_shift_eV": {"r2SCAN": 0.27}}, {"relaxed_in": "r2SCAN", "place": "the third atomic layer of GaAs", "sort": "in place of Ga", "height_over_the_boundary_A": -3.5, "neighbours": "4 As at 2.45 to 2.46 Å", "replaces_atom": 100, "counts_as_the_interface": true, "energy_eV": {"r2SCAN": 0.0, "HSE06": 0.0}, "electron_barrier_shift_eV": {"r2SCAN": 0.29, "HSE06": 0.37}}, {"relaxed_in": "r2SCAN", "place": "the first atomic layer of GaAs", "sort": "in place of Ga", "height_over_the_boundary_A": -0.9, "neighbours": "2 As at 2.39 to 2.48 Å and 4 Pt at 2.56 to 2.64 Å", "replaces_atom": 82, "counts_as_the_interface": true, "energy_eV": {"r2SCAN": 0.21}, "electron_barrier_shift_eV": {"r2SCAN": 0.03}}], "change_in_an_electrons_potential_energy": {"about": "In r²SCAN, with the dopant on that lowest site: the median over the other atoms in slices of 4 Å, against the deep atoms of GaAs.", "height_over_the_boundary_A": [-30, -26, -22, -18, -14, -10, -7, -2, 2, 6, 9, 13, 16], "eV": [0.0, 0.0, 0.0, 0.0, 0.01, 0.02, 0.05, -0.19, -0.3, -0.29, -0.29, -0.29, -0.29]}, "structures": {"about": "Cartesian positions in Å, both relaxed in r²SCAN. The doped one has the lowest site at the interface, and began from PET-MAD's relaxed structure. Atoms count from 1.", "cell": [[8.0141, 0.0, 0.0], [0.0, 8.0141, 0.0], [0.0, 0.0, 60.8403]], "boundary_z": 38.16, "held_atoms": [1, 2, 8, 9, 15, 16, 22, 23, 29, 30, 31, 32, 33, 34, 123, 124, 129, 130, 135, 136, 141, 142, 147, 148, 153, 154, 159, 160, 165, 166], "clean": ["As 1.995 0.055 7.341", "Ga 4.171 4.026 8.948", "As 3.997 6.024 10.361", "Ga 6.001 1.984 11.778", "As 6.001 4.008 13.180", "Ga -0.001 0.003 14.614", "As 8.004 2.006 16.031", "As 1.994 3.874 7.729", "Ga 3.824 0.018 8.948", "As 3.997 2.017 10.360", "Ga 6.001 6.032 11.780", "As 6.001 0.002 13.211", "Ga 7.995 4.010 14.614", "As 8.004 6.013 16.031", "As 6.002 7.880 7.730", "Ga 7.831 4.026 8.948", "As 8.005 6.025 10.361", "Ga 1.994 2.025 11.780", "As 1.994 4.009 13.212", "Ga 3.989 0.003 14.614", "As 3.998 2.006 16.031", "As 6.001 4.060 7.341", "Ga 0.165 0.019 8.948", "As 8.005 2.018 10.361", "Ga 1.994 5.991 11.779", "As 1.994 0.001 13.181", "Ga 4.007 4.010 14.614", "As 3.998 6.013 16.031", "H 1.994 6.561 7.213", "H 1.994 4.654 6.445", "H 1.993 2.507 7.095", "H 6.002 6.513 7.095", "H 6.001 0.646 6.446", "H 6.001 2.552 7.217", "Ga 1.994 6.011 17.447", "As 1.994 0.003 18.863", "Ga 3.996 4.010 20.285", "As 3.994 6.013 21.703", "Ga 6.001 2.006 23.114", "As 6.001 4.010 24.529", "Ga 7.995 0.003 25.956", "As 7.990 2.006 27.374", "Ga 1.994 6.013 28.763", "As 1.994 0.003 30.169", "Ga 3.955 4.010 31.629", "Ga 1.994 2.009 17.448", "As 1.994 4.010 18.867", "Ga 3.994 0.003 20.285", "As 3.994 2.006 21.702", "Ga 6.001 6.014 23.114", "As 6.001 0.003 24.530", "Ga 7.995 4.010 25.956", "As 7.990 6.013 27.374", "Ga 1.994 2.006 28.763", "As 1.994 4.010 30.169", "Ga 3.955 0.003 31.629", "Ga 6.001 6.016 17.451", "As 6.001 0.003 18.871", "Ga 8.005 4.010 20.285", "As 8.007 6.013 21.703", "Ga 1.994 2.007 23.127", "As 1.994 4.010 24.548", "Ga 4.006 0.003 25.956", "As 4.012 2.006 27.374", "Ga 6.001 6.013 28.821", "As 6.001 0.003 30.251", "Ga 0.032 4.010 31.629", "Ga 6.001 2.004 17.450", "As 6.001 4.010 18.867", "Ga 8.007 0.003 20.285", "As 8.007 2.006 21.702", "Ga 1.994 6.013 23.127", "As 1.994 0.003 24.547", "Ga 4.006 4.010 25.956", "As 4.012 6.013 27.374", "Ga 6.001 2.006 28.821", "As 6.001 4.010 30.251", "Ga 0.032 0.003 31.629", "As 3.927 6.013 33.047", "Ga 6.000 2.006 34.329", "As 6.000 4.010 35.696", "Ga 7.819 0.003 37.338", "Pt 7.984 2.006 38.904", "Pt 6.000 2.006 40.954", "Pt 3.981 2.006 42.836", "Pt 3.919 0.003 40.898", "Pt 1.993 0.003 42.835", "Pt 1.993 0.002 38.725", "As 3.927 2.006 33.047", "Ga 6.000 6.013 34.329", "As 6.000 0.003 35.696", "Ga 7.819 4.010 37.338", "Pt 7.983 6.014 38.904", "Pt 6.000 6.013 40.954", "Pt 3.981 6.014 42.836", "Pt 3.919 4.010 40.898", "Pt 1.993 4.010 42.835", "Pt 1.993 4.011 38.725", "As 0.059 6.013 33.047", "Ga 1.993 2.006 34.605", "As 1.993 4.010 36.041", "Ga 4.181 0.003 37.338", "Pt 4.016 2.006 38.904", "Pt 1.993 2.006 40.847", "Pt 0.005 2.006 42.836", "Pt 0.067 0.003 40.898", "Pt 6.000 0.003 42.812", "Pt 6.000 0.003 39.110", "As 0.059 2.006 33.047", "Ga 1.993 6.013 34.606", "As 1.993 0.003 36.041", "Ga 4.181 4.010 37.338", "Pt 4.017 6.013 38.904", "Pt 1.993 6.013 40.847", "Pt 0.005 6.014 42.836", "Pt 0.067 4.010 40.898", "Pt 6.000 4.010 42.812", "Pt 6.000 4.010 39.110", "Pt 6.000 2.006 44.730", "Pt 4.005 2.006 46.669", "Pt 1.993 2.007 48.607", "Pt 8.002 2.007 50.527", "Pt 6.000 2.006 52.421", "Pt 3.997 2.006 54.340", "Pt 3.995 0.003 44.751", "Pt 1.993 0.003 46.679", "Pt 8.006 0.003 48.605", "Pt 6.000 0.003 50.523", "Pt 3.996 0.003 52.421", "Pt 1.993 0.003 54.340", "Pt 6.000 6.014 44.730", "Pt 4.005 6.014 46.669", "Pt 1.993 6.014 48.607", "Pt 8.002 6.014 50.527", "Pt 6.000 6.014 52.421", "Pt 3.997 6.014 54.340", "Pt 3.995 4.010 44.751", "Pt 1.993 4.010 46.679", "Pt 8.006 4.010 48.605", "Pt 6.000 4.010 50.523", "Pt 3.996 4.010 52.421", "Pt 1.993 4.010 54.340", "Pt 1.993 2.006 44.754", "Pt 7.995 2.006 46.669", "Pt 6.000 2.007 48.611", "Pt 3.997 2.007 50.527", "Pt 1.993 2.006 52.421", "Pt 8.004 2.006 54.340", "Pt 8.005 0.003 44.751", "Pt 6.000 0.003 46.675", "Pt 3.994 0.003 48.605", "Pt 1.993 0.003 50.526", "Pt 8.004 0.003 52.421", "Pt 6.000 0.003 54.340", "Pt 1.993 6.014 44.754", "Pt 7.995 6.014 46.669", "Pt 6.000 6.014 48.611", "Pt 3.997 6.014 50.527", "Pt 1.993 6.014 52.421", "Pt 8.004 6.014 54.340", "Pt 8.005 4.010 44.751", "Pt 6.000 4.010 46.675", "Pt 3.994 4.010 48.605", "Pt 1.993 4.010 50.526", "Pt 8.004 4.010 52.421", "Pt 6.000 4.010 54.340"], "doped": ["As 1.995 0.055 7.386", "Ga 4.171 4.026 8.992", "As 3.997 6.024 10.406", "Ga 6.001 1.985 11.823", "As 6.000 4.008 13.226", "Ga -0.002 0.004 14.660", "As 8.003 2.007 16.078", "As 1.994 3.874 7.774", "Ga 3.824 0.018 8.992", "As 3.997 2.017 10.405", "Ga 6.001 6.032 11.825", "As 6.000 0.002 13.257", "Ga 7.995 4.010 14.660", "As 8.003 6.014 16.078", "As 6.002 7.880 7.774", "Ga 7.831 4.026 8.992", "As 8.004 6.025 10.405", "Ga 1.994 2.025 11.825", "As 1.993 4.009 13.258", "Ga 3.988 0.003 14.660", "As 3.997 2.007 16.078", "As 6.001 4.060 7.386", "Ga 0.165 0.019 8.992", "As 8.005 2.018 10.405", "Ga 1.994 5.992 11.824", "As 1.993 0.001 13.227", "Ga 4.006 4.010 14.660", "As 3.997 6.014 16.078", "H 1.994 6.561 7.258", "H 1.994 4.654 6.490", "H 1.993 2.507 7.139", "H 6.002 6.513 7.140", "H 6.001 0.646 6.490", "H 6.001 2.552 7.262", "Ga 1.993 6.012 17.495", "As 1.993 0.003 18.911", "Ga 3.996 4.012 20.333", "As 3.994 6.015 21.752", "Ga 6.000 2.008 23.164", "As 6.000 4.011 24.580", "Ga 7.996 0.007 26.007", "As 7.990 2.008 27.429", "Ga 1.993 6.016 28.817", "As 1.994 0.002 30.226", "Ga 3.963 4.000 31.683", "Ga 1.993 2.010 17.496", "As 1.993 4.011 18.915", "Ga 3.994 0.004 20.333", "As 3.994 2.008 21.750", "Ga 6.000 6.015 23.165", "As 6.000 0.006 24.581", "Ga 7.996 4.010 26.007", "As 7.993 6.016 27.420", "Ga 1.994 2.009 28.822", "As 1.994 4.015 30.226", "Ga 3.963 0.018 31.683", "Ga 6.000 6.017 17.497", "As 6.000 0.003 18.918", "Ga 8.004 4.012 20.333", "As 8.006 6.015 21.752", "Ga 1.993 2.008 23.174", "As 1.993 4.010 24.596", "Ga 4.004 0.007 26.007", "As 4.011 2.008 27.429", "Ga 6.000 6.016 28.859", "As 6.001 -0.008 30.295", "Ga 0.025 4.000 31.683", "Ga 6.000 2.005 17.498", "As 6.000 4.011 18.914", "Ga 8.006 0.004 20.333", "As 8.006 2.008 21.750", "Ga 1.993 6.015 23.177", "As 1.993 0.006 24.595", "Ga 4.004 4.010 26.007", "As 4.008 6.015 27.420", "Ga 6.000 2.008 28.880", "As 6.001 4.025 30.295", "Ga 0.025 0.017 31.682", "As 3.907 6.016 33.107", "Ga 6.001 2.008 34.290", "As 6.004 3.998 35.706", "Ga 7.817 0.007 37.340", "Pt 7.987 2.007 38.927", "Pt 5.999 2.007 40.959", "Pt 3.979 2.007 42.838", "Pt 3.919 0.002 40.909", "Pt 1.993 0.004 42.849", "Pt 1.993 -0.008 38.735", "As 3.905 2.009 33.095", "Ga 6.001 6.015 34.348", "As 6.001 0.019 35.706", "Ga 7.819 4.007 37.340", "Pt 7.985 6.014 38.922", "Pt 5.999 6.014 40.960", "Pt 3.980 6.014 42.842", "Pt 3.919 4.012 40.908", "Pt 1.993 4.009 42.849", "Pt 1.993 4.022 38.735", "As 0.081 6.016 33.106", "Zn 1.994 2.010 34.622", "As 1.997 3.972 36.099", "Ga 4.183 0.007 37.339", "Pt 4.011 2.007 38.926", "Pt 1.993 2.007 40.855", "Pt 0.006 2.007 42.838", "Pt 0.066 0.002 40.909", "Pt 6.000 0.004 42.818", "Pt 5.999 0.004 39.106", "As 0.082 2.008 33.094", "Ga 1.993 6.015 34.726", "As 1.993 0.045 36.098", "Ga 4.185 4.007 37.339", "Pt 4.014 6.014 38.921", "Pt 1.992 6.014 40.863", "Pt 0.005 6.014 42.842", "Pt 0.066 4.012 40.909", "Pt 6.000 4.010 42.818", "Pt 6.000 4.011 39.106", "Pt 6.000 2.007 44.732", "Pt 4.008 2.007 46.675", "Pt 1.993 2.007 48.609", "Pt 8.003 2.007 50.528", "Pt 6.000 2.007 52.421", "Pt 3.997 2.007 54.340", "Pt 3.995 0.004 44.757", "Pt 1.993 0.004 46.683", "Pt 8.005 0.003 48.607", "Pt 6.000 0.003 50.526", "Pt 3.996 0.003 52.421", "Pt 1.993 0.003 54.340", "Pt 6.000 6.014 44.732", "Pt 4.008 6.014 46.674", "Pt 1.993 6.014 48.609", "Pt 8.003 6.014 50.528", "Pt 6.000 6.014 52.421", "Pt 3.997 6.014 54.340", "Pt 3.995 4.010 44.757", "Pt 1.993 4.010 46.683", "Pt 8.005 4.011 48.607", "Pt 6.000 4.010 50.526", "Pt 3.996 4.010 52.421", "Pt 1.993 4.010 54.340", "Pt 1.993 2.007 44.764", "Pt 7.992 2.007 46.675", "Pt 6.000 2.007 48.615", "Pt 3.997 2.007 50.528", "Pt 1.993 2.007 52.421", "Pt 8.004 2.007 54.340", "Pt 8.005 0.004 44.757", "Pt 6.000 0.003 46.678", "Pt 3.995 0.003 48.607", "Pt 1.993 0.003 50.526", "Pt 8.004 0.003 52.421", "Pt 6.000 0.003 54.340", "Pt 1.993 6.014 44.765", "Pt 7.992 6.014 46.674", "Pt 6.000 6.014 48.615", "Pt 3.997 6.014 50.528", "Pt 1.993 6.014 52.421", "Pt 8.004 6.014 54.340", "Pt 8.005 4.010 44.757", "Pt 6.000 4.010 46.678", "Pt 3.995 4.011 48.607", "Pt 1.993 4.010 50.526", "Pt 8.004 4.010 52.421", "Pt 6.000 4.010 54.340"]}, "notes_on_the_results": {"warnings": ["In r²SCAN a site about halfway to the interior of GaAs differs from the like site there by −0.11 eV, so that reference depends on its depth or its neighbours."]}, "run_times": ["r²SCAN relaxation in our DFT code, 15 runs (166 atoms): 454 to 1,634 s each on 16 vCPUs (AMD EPYC).", "search of the dopant's sites with the learned potential PET-MAD (166 atoms): 232 s on 16 vCPUs (AMD EPYC).", "r²SCAN single point in our DFT code, 13 runs (166 to 332 atoms): 341 to 1,963 s each on 32 vCPUs (AMD EPYC).", "HSE06 single point in our DFT code, 4 runs (166 atoms): 474 to 739 s each on 32 vCPUs (AMD EPYC).", "r²SCAN single point in our DFT code, 6 runs (166 atoms): 158 to 343 s each on 16 vCPUs (AMD EPYC).", "run in our DFT code that needed a larger machine, 2 runs (166 atoms): 538 to 661 s each on 32 vCPUs (AMD EPYC).", "run in our DFT code that needed a larger machine (166 atoms): 490 s on 60 vCPUs (AMD EPYC).", "HSE06 single point in our DFT code, 2 runs (166 atoms): 616 to 622 s each on 60 vCPUs (AMD EPYC, Intel Xeon).", "r²SCAN relaxation in our DFT code, 3 runs (332 atoms): 692 to 741 s each on 32 vCPUs (AMD EPYC).", "r²SCAN band edges of a bulk crystal in our DFT code, 2 runs (2 atoms): 5 to 7 s each on 16 vCPUs (AMD EPYC).", "HSE06 band edges of a bulk crystal in our DFT code (2 atoms): 8 s on 16 vCPUs (AMD EPYC)."]}